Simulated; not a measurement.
{"formula": "CuHg2AlTe4", "space_group": "Pmn2_1", "property": "point defect", "of": {"defect": "Al vacancy"}, "method": {"name": "HSE06 supercell at one k-point, with the atoms held where r²SCAN+rVV10 left them after a search in PBEsol, and corrected for its size", "program": "VASP 6.6.1, with our DFT code for the band gap and the permittivities, and pydefect 0.10.1 for the correction"}, "notes": ["At a charge of −1 or above, the vacancy's holes can bond the anions around it in many ways. So further starting structures brought those anions together, or moved one towards the empty site. The most promising new structures, if any, were also relaxed in r²SCAN+rVV10, and count where it finds them clearly lower. A still lower one isn't ruled out.", "Only the nearest neighbours are listed, so longer bonds may be left out.", "The remaining notes are on the crystal's structure and ground state.", "The ground state's two gaps alone don't show whether spin–orbit coupling has inverted the bands.", "r²SCAN+rVV10 puts Cu's and Ag's filled d levels too high, so such a compound's gap is typically 0.6 to 1.1 eV too narrow, and can close.", "With spin–orbit coupling a gap in r²SCAN+rVV10 is usually too narrow, unless the bands are inverted, so it needn't be nearer the real one than the gap without."], "caution": "Some of these results are doubtful; see the notes after them.", "values": {"host_band_gap_eV": 1.01, "further_charges_may_be_stable": true}, "structure": {"cell": {"a": 8.758, "b": 7.67, "c": 7.291}, "sites": [["Cu", "2a", 0, 0.1577, 0], ["Hg", "4b", 0.2475, 0.3282, 0.4918], ["Al", "2a", 0, 0.8324, 0.4999], ["Te", "2a", 0, 0.1446, 0.6475], ["Te", "2a", 0, 0.8524, 0.1398], ["Te", "4b", 0.244, 0.3191, 0.1053]], "relaxed_in": "r²SCAN+rVV10", "starting_structure": "a calculated one from the Alexandria database"}, "ground_state": {"method": "r²SCAN+rVV10", "program": "our DFT code", "energy_above_hull_meV_per_atom": 7, "magnetic_order": "none"}, "notes_on_the_results": {"notes": ["Charges from +1 to −3 were calculated, in a supercell of 48 atoms whose images lie 10.6 Å apart. There, at one mean-value k-point, away from Γ, VASP relaxed 34 defect structures with PBEsol, and then, with r²SCAN+rVV10, the best at each charge that the defect held. A relaxation stops, often at its first step in the second functional, once it is predicted to gain under 4 meV more in the first or 8 meV in the second, and that gain is counted. One that runs out of steps may have up to 50 meV left. The size correction (after Kumagai and Oba) uses a static permittivity of 13.6 to 15.5 by axis, from our DFT code's perturbation theory with r²SCAN. That functional gives this crystal a direct gap of only 0.54 eV, so the permittivity is a rough one, from a coarse k-mesh that avoids the points of high symmetry.", "VASP then ran HSE06 on five of the defect's structures and on the perfect cell, with the atoms held. Those are the states that were stable in r²SCAN or might become so, and the hybrid hasn't tested any other charge. The valence-band top is the perfect cell's highest level, moved by r²SCAN's step from its k-point to the true top, and the gap of 1.0 eV is HSE06's by our DFT code. These values leave out spin–orbit coupling, which narrows the ground state's gap by 0.19 eV.", "A carrier is widely spread in the hybrid. In so small a cell its exchange with itself and the size correction then make its level too deep, so that isn't settled. In our tests such acceptors came out 0.15 to 0.35 eV deeper than measured.", "As the Fermi level rises through the gap, the defect's charge goes from +1 to −1, then −2, then −3. (+1/−1) isn't settled, and came out 0.22 eV above the valence-band top and 0.80 eV below the conduction-band bottom. It takes more than one electron at once, but there the charge 0 lies 0.08 eV higher, so near that a negative U isn't shown. (−1/−2) isn't settled, and came out 0.36 eV above the valence-band top and 0.65 eV below the conduction-band bottom. (−2/−3) isn't settled, and came out 0.63 eV above the valence-band top and 0.38 eV below the conduction-band bottom.", "Counting from the valence-band top, the study from r²SCAN+rVV10's energies, in the same gap, has (+1/−1) at 0.14 eV; (−1/−2) at 0.23 eV; (−2/−3) at 0.46 eV.", "At a charge of −3, its 4 nearest Te (at first 2.63 Å away) move about 0.2 Å inwards. At a charge of −2, with one unpaired electron and 36% of the atoms' spin on three Te, its 4 nearest Te (at first 2.63 Å away) move about 0.25 Å inwards. At a charge of −1, its 4 nearest Te (at first 2.63 Å away) move about 0.25 Å inwards. At a charge of +1, one Te atom nearby moves 1.9 Å towards the site, and then has 2 Te at 2.85 Å and 1 Hg at 2.92 Å.", "At a charge of −1 and −2 a carrier has a wide orbital, which in so small a cell gains up to 0.09 eV too much by exchange with itself, so it may be bound that much less.", "The study in r²SCAN has these doubts, which the hybrid hasn't tested. With the Fermi level at the conduction-band bottom, Cu on Al's site and a distant vacancy of Cu together cost 0.8 eV less, so there this vacancy may turn into such a pair.", "In r²SCAN another spin lay about as low at a charge of −1. The hybrid wasn't run with that spin, so such a charge may be more stable than it seems here."], "on_the_method": {"known_error": "This sort of defect wasn't checked systematically, but donors' levels deeper than 0.1 eV were 0.3 eV from measured ones on average, and anion vacancies' 0.5 eV."}}, "run_times": {"this_property": ["Our DFT code, r²SCAN single point, 2 runs (16 atoms): 10 s (24 k-points) and 51 s (96 k-points) on 4 vCPUs.", "Our DFT code, r²SCAN single point with band energies, 2 runs (16 atoms): 12 s (54 k-points, bands at 4 k-points) and 19 s (48 k-points, bands at 74 k-points) on 16 vCPUs (Intel Xeon).", "Our DFT code, r²SCAN single point with band energies (16 atoms, 48 k-points, bands at 4 k-points): 52 s on 4 vCPUs (Intel Xeon Platinum 8488C).", "Our DFT code, HSE06 single point with band energies (16 atoms, 36 k-points, bands at 1 k-point): 3.7 min on 32 vCPUs (Intel Xeon).", "Our DFT code, HSE06 single point (16 atoms, 36 k-points): 1.9 min on 32 vCPUs (Intel Xeon).", "Our DFT code, r²SCAN DFPT permittivity and Born charges with their ground state (16 atoms, 3×3×3 k-mesh): 8.8 min on 16 vCPUs (AMD EPYC).", "Our DFT code, r²SCAN DFPT Γ-point phonons with their ground state (16 atoms, 3×3×3 k-mesh): 1.7 h on 16 vCPUs (AMD EPYC).", "pydefect, finite-size charge corrections, 42 runs: 2 to 4 s each on 4 vCPUs (Intel Xeon), summing to 1.7 min.", "Its runs, timed or not, include those on the perfect crystal, and the semilocal search for the defect's structures."]}}